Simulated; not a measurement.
{"formula": "GaS", "space_group": "P6_3/mmc", "property": "the gap in a hybrid that is tuned to an exact condition in this crystal", "method": {"name": "an optimally tuned hybrid, starting from the crystal as relaxed in r²SCAN+rVV10", "program": "Our DFT code; Quantum ESPRESSO 7.5 and the patched development version 8.0dev_s227 for the tuning; Wannier90 4.0.3", "run_in": "an optimally tuned hybrid with spin–orbit coupling", "in_general": "It is a PBE-based variant of Wing et al.'s hybrid (arXiv:2012.03278). Exact exchange has a share 1/ε∞ at long range. At short range it is tuned until removing an electron from a valence Wannier function costs its level's depth. Elements beyond Ni bring spin–orbit coupling. On 16 simple solids' measured cells, ours missed measured gaps by 0.13 eV on average, 0.4 at worst, allowing for omitted zero-point motion. Quantum ESPRESSO gives the energies, Wannier90 the function, pydefect the images' term and our DFT code the bands. Our own scripts find the share and the function's level and spread, and take spin–orbit coupling and off-mesh edges from a simpler hybrid.", "caveats": ["With r²SCAN's permittivity in place of a hybrid's, this version's gaps lay 0.1 eV under the published method's on average in 16 solids, and 0.3 eV under at most."]}, "notes": ["The crystal as relaxed in r²SCAN+rVV10 was calculated, with no atom moved, in a hybrid based on PBE whose share of exact exchange changes smoothly with the distance between electrons, from one value to another, and is half-way at 1.3 Å. That distance, set by a range parameter of 0.2 per bohr, is held fixed. Quantum ESPRESSO and Wannier90 tuned the share, and our DFT code gave the bands."], "caution": "Some of these results are doubtful; see the notes after them.", "values": {"band_gap_by_the_optimally_tuned_hybrid_in_eV": 2.76, "excess_of_the_least_direct_gap_over_the_band_gap_by_the_optimally_tuned_hybrid_in_eV": 0.44, "tuned_share_of_exact_exchange_at_short_range_in_%": 28.1, "spread_of_the_Wannier_function_that_it's_tuned_on_in_Å²": 2.25}, "structure": {"cell": {"a": 3.579, "c": 15.565}, "sites": [["Ga", "4f", "1/3", "2/3", 0.1717], ["S", "4f", "1/3", "2/3", 0.6029]], "relaxed_in": "r²SCAN+rVV10", "starting_structure": "a measured one from the Crystallography Open Database"}, "notes_on_the_results": {"notes": ["At long range the share is 17.1%, the inverse of the electronic permittivity, which by perturbation theory in r²SCAN is 5.86, the mean of the principal values 4.84, 6.37 and 6.37.", "The share at short range was tuned on a Wannier function of the topmost isolated valence bands (3.5 per formula unit). Of the functions nearest to S, which make up 60% of the levels near the valence top, it had the highest mean level in a first trial. Its centre is at S, and its spread is 2.25 Å². The functions nearest to Ga make up 40%, and tuning on one of them could move the gap by a few tenths of an eV or more.", "In exact theory, taking an electron out of the highest filled level costs just that level's depth. A solid's bands are too spread out to show whether a hybrid obeys this, so it is asked of the function. In a cell of 72 atoms, with 0.27 eV added for the hole's periodic images, taking the electron out cost 0.02 eV more than the depth at a share of 27%, and 0.06 eV less than the depth at a share of 31%. A straight line through those gives the tuned share, 28.1%. An error of a tenth in the images' term would move that by 1.2 points.", "Band gap in the tuned hybrid, with spin–orbit coupling: 2.76 eV, indirect, from Γ to M. The least direct gap is 3.20 eV, at Γ. Without the coupling the band gap is the same."]}, "run_times": {"this_calculation": ["Our DFT code, r²SCAN DFPT permittivity and Born charges with their ground state (8 atoms, 128 k-points, 128-point k-mesh for the field's response in a reduced basis): 49 s on 16 vCPUs (Intel Xeon).", "pydefect, image-charge correction: 2 s on 4 vCPUs (AMD EPYC).", "Our DFT code, PBE-based global hybrid single point with band energies (8 atoms, 98 k-points, bands at 4 k-points): 43 s on 16 vCPUs (AMD EPYC).", "Our DFT code, range-separated hybrid single point (8 atoms, 98 k-points): 19 s on 16 vCPUs (Intel Xeon).", "Our DFT code, r²SCAN+SOC single point with band energies (8 atoms, 72 k-points, with a search for the band edges over many further k-points): 29 s on 16 vCPUs (Intel Xeon).", "Our DFT code, PBE-based global hybrid+SOC single point with band energies (8 atoms, 98 k-points, bands at 1 k-point): 2.7 min on 16 vCPUs (Intel Xeon)."]}}